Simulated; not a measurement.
{"formula": "TaAl3", "space_group": "I4/mmm", "property": "relaxed structure and ground state", "method": {"name": "optB86b-vdW", "program": "VASP 6.6.1", "in_general": "The crystal is relaxed with density functional theory in VASP, a plane-wave PAW code, using optB86b-vdW, a nonlocal van der Waals functional, with spin. DFT starts from a learned potential's guess (PET-MAD or PET-OMat) where that lies near the starting structure, and from the starting structure too where the guess goes far. A few collinear magnetic orders are tried wherever a moment survives, and the relaxation keeps the starting symmetry unless such an order lowers it. All this is at 0 K, for perfectly ordered crystals, without zero-point energy, spin–orbit coupling or a Hubbard U. VASP gives the energies, forces and stresses, and our own optimiser moves the atoms and the cell, with the stress corrected for the finite cutoff."}, "values": {"volume_Å3_per_atom": 15.77, "density_g_per_cm3": 6.89, "formation_energy_eV_per_atom": -0.317, "band_gap_eV": 0.0, "magnetic_order": "none"}, "structure": {"cell": {"a": 3.845, "c": 8.537}, "sites": [["Ta", "2a", 0, 0, 0], ["Al", "2b", 0, 0, 0.5], ["Al", "4d", 0, 0.5, 0.25]], "relaxed_in": "optB86b-vdW", "starting_structure": "a measured one from the Crystallography Open Database", "before_relaxation": {"space_group": "I4/mmm", "cell": {"a": 3.841, "c": 8.54}, "sites": [["Ta", "2a", 0, 0, 0], ["Al", "2b", 0, 0, 0.5], ["Al", "4d", 0, 0.5, 0.25]]}}, "measured": ["Measured at an unlisted temperature: a = 3.841 Å and c = 8.540 Å (Condron et al., Inorganic Chemistry, 2003; COD 4312726). The relaxed volume is 0.2% larger."], "notes_on_the_results": {"notes": ["Relaxed TaAl₃: space group I4/mmm, 4 atoms in the primitive cell, 15.77 Å³ per atom, 6.89 g/cm³", "Neighbours: Ta has 12 Al (4 at 2.72 and 8 at 2.87 Å) [cuboctahedron]. Al1 has 4 Ta at 2.72 Å and 8 Al at 2.87 Å [cuboctahedron]. Al2 has 8 Al (4 at 2.72 and 4 at 2.87 Å) and 4 Ta at 2.87 Å [cuboctahedron]. The shortest Ta–Ta distance is 3.84 Å.", "Formation energy: −0.317 eV per atom, from bcc Ta (space group Im-3m) and fcc Al (space group Fm-3m).", "Magnetism: no moments survive from a start with parallel spins.", "Band gap (optB86b-vdW): none, as the valence and conduction bands overlap, by at least 0.47 eV. The density of states at the Fermi level, averaged over about 0.1 eV, is 0.17 per eV per atom."]}, "run_times": {"this_calculation": ["VASP, optB86b-vdW single point (4 atoms, 75 k-points, spin-polarised, light settings): 14 s on 16 vCPUs (AMD EPYC).", "The learned potential PET-OMat, finite-difference Hessian to precondition DFT's relaxation, 2 runs (4 atoms): 7 to 10 s each on 4 vCPUs.", "VASP, optB86b-vdW relaxation, 2 runs (4 atoms, 3 steps): 40 s (400 k-points) and 65 s (2,025 k-points) on 16 vCPUs (AMD EPYC).", "VASP, optB86b-vdW single point with band energies (4 atoms, 800 k-points, bands at 760 k-points): 61 s on 16 vCPUs (AMD EPYC).", "Together these used 49 vCPU-minutes."]}}